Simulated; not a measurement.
{"step": "NH3* + Br* → NH2* + HBr*", "face": "C54-TiSi₂(111)", "about": "Part of a network of reactions for the thermal atomic layer deposition of TiSi2 on itself. The slab was cut from the crystal at rev-vdW-DF2's lattice (a = 4.805, b = 8.267, c = 8.541 Å), and is 6.9 Å thick, with its lowest 42% of atoms held and Si outermost. In rev-vdW-DF2 it had the lowest surface energy of 26 endings of 9 low-index faces that aren't polar, each in its smallest cell, at chemical potentials midway between those of the film's equilibria with its two neighbouring solids. In rev-vdW-DF2's tests of this slab with Cl, CO and an adatom, a finer k-mesh than the energies' moved an energy of adsorption by up to 0.01 eV (1.1%), a wider cell (where the site was the same) by 0.006 eV (0.5%), and more held layers by 0.04 eV (3.5%), where the percentages are of those energies' mean size. The film is taken to be this form of the crystal, though it may grow in another, or be amorphous.", "method": "Plane-wave PAW DFT in our DFT code. rev-vdW-DF2 made the structures and vibrations, from starts that learned potentials proposed, and r²SCAN+rVV10, optB88-vdW and RPBE are single points on those structures. optB88-vdW is close kin to rev-vdW-DF2, so their agreement shows little, and RPBE has no dispersion, so it binds large fragments too weakly. A star marks what is adsorbed. Each fragment is alone in its cell on a clean face, where a film that grows is crowded and rough. Energies are electronic, with no zero-point energy unless they say so. The slab is Ti24Si48, with its lowest 30 atoms held, in a cell of 1.36 nm² by 22.5 Å, with a dipole correction. Its k-mesh is 2×2 shifted for structures and 3×3 for energies, which are extrapolated from a Gaussian smearing of 0.2 eV. Each energy had a search for lower electronic states. rev-vdW-DF2's also tested for a magnet, and the other methods have spin only where it found one. Wavenumbers are with the slab held still, so by the reduced mass the stretch of a bond to one of its atoms is too low, by up to about half where that atom is much the lighter. Reactants and products are each at their lowest found, and apart, from runs that aren't among those timed here. Atoms count as bonded within 1.22 times the sum of their covalent radii plus 0.1 Å, and hollows of different stacking aren't told apart.", "search": "The learned potential PET-MAD began 18 scans and 40 guesses with the bonds half made, and refined the lowest, which it also tried at 24 other places. Another learned potential climbed from 32 copies of the lowest tops. DFT tried 4 of the lowest paths, and a lower one may exist. Moves between sites and conformers are taken to be faster than the step. One calculator jumped between all these structures, which is the likely cause of any warning on its trajectory's energy.", "known_errors": ["Against 15 barriers of small molecules on Ru, Rh, Ir and NiAl, derived from measurements (three are those of functionals that match molecular beams, one of them RPBE), the mean absolute error was 0.41 eV (46% of the mean size) in rev-vdW-DF2, 0.50 (55%) in r²SCAN+rVV10, 0.35 (39%) in optB88-vdW and 0.16 (18%) in RPBE. On average rev-vdW-DF2 put the 7 from the gas 0.56 eV (77%) too low, the 5 splittings on the surface 0.29 eV (31%) too low and the 3 recombinations 0.28 eV (22%) too high. In rev-vdW-DF2, 29 differences between them of over 0.2 eV (0.87 on average) were 58% off, and 86% had the right sign. So rev-vdW-DF2 missed our pass mark (0.2 eV and 25%, with differences under 50% off and 85% right in sign). RPBE met it. Trends between faces are barely tested. No measured case had a halogen, a precursor or a large ligand, or was on Mo or a silicide.", "A random 162 steps were searched again on PET-MAD alone, about three times as hard and from another seed. In rev-vdW-DF2 its top was over 0.1 eV lower (about 14% of a typical barrier) in 24, and that much higher in 11. Only 10 of the lower ones were converged saddles that lead to the products, and those were at most 0.5 eV lower.", "As a test of the program alone, VASP made r²SCAN+rVV10 single points on the same structures for 1099 steps of smaller fragments without spin. Its barriers differed from our DFT code's by a mean 0.004 eV (0.6% of their mean size), and by at most 0.03."], "outcome": "The top is a saddle that was converged on DFT's forces, with a negative curvature along its mode. DFT relaxations from its two sides gave the structures before and after it. Those could stop at 0.05 eV/Å, so either may be a shelf and no true minimum.", "top_above_the_reactants_eV": {"rev-vdW-DF2": 1.14, "r²SCAN+rVV10": 1.22, "optB88-vdW": 1.09, "RPBE": 1.16, "range": "0.13 eV, 11% of their mean size (0.13 eV without RPBE)"}, "reaction_energy_eV": {"rev-vdW-DF2": 0.84, "r²SCAN+rVV10": 0.89, "optB88-vdW": 0.84, "RPBE": 0.77, "range": "0.12 eV, 14% of their mean size (0.05 eV without RPBE)", "signs": "agree"}, "rates": {"about": "By transition-state theory, at kT/h over the highest in free energy of the top and the two sides, with no tunnelling, diffusion or count of equivalent paths. Where two fragments meet, a constant is per site, and is to be multiplied by both coverages. The adsorbate's atoms vibrate harmonically on a rigid slab, with imaginary modes and those under 50 cm⁻¹ raised to that, which understates the entropy of what is loosely bound.", "°C": [200, 300, 400], "forward": {"rev-vdW-DF2_zero_point_change_to_the_top_eV": -0.16, "rev-vdW-DF2_prefactor_over_the_top_at_300_°C_per_s": "3.7e+12", "log10_rate_constant_per_s": {"rev-vdW-DF2": [2.2, 4.0, 5.3], "r²SCAN+rVV10": [1.3, 3.3, 4.7], "optB88-vdW": [2.7, 4.4, 5.6], "RPBE": [2.0, 3.8, 5.1], "range": [1.4, 1.1, 0.9], "range_without_RPBE": [1.4, 1.1, 0.9]}}, "backward": {"rev-vdW-DF2_zero_point_change_to_the_top_eV": -0.01, "rev-vdW-DF2_prefactor_over_the_top_at_300_°C_per_s": "1.9e+12", "log10_rate_constant_per_s": {"rev-vdW-DF2": [9.2, 9.7, 10.1], "r²SCAN+rVV10": [8.9, 9.4, 9.9], "optB88-vdW": [9.6, 10.1, 10.4], "RPBE": [8.3, 8.9, 9.4], "range": [1.3, 1.2, 1.0], "range_without_RPBE": [0.7, 0.7, 0.5]}}}, "in_rev-vdW-DF2": {"apart": {"NH3*": "N to 1 Ti", "Br*": "Br to 1 Si and 1 Ti", "HBr*": "no bond to the slab", "NH2*": "N to 1 Si and 1 Ti"}, "along_the_path": {"before": {"eV_against_the_top_on_the_structures_mesh": -1.13, "parting_N1–H4_Å": 1.04, "forming_H4–Br5_Å": 2.35, "bonded": "N to 1 Si; Br to 1 Ti"}, "top": {"eV_against_the_top_on_the_structures_mesh": 0.0, "parting_N1–H4_Å": 1.78, "forming_H4–Br5_Å": 1.51, "bonded": "N to 1 Si"}, "after": {"eV_against_the_top_on_the_structures_mesh": -0.23, "parting_N1–H4_Å": 3.36, "forming_H4–Br5_Å": 1.47, "bonded": "N to 1 Si and 1 Ti"}}, "at_the_top": {"bonds_to_the_slab_Å": {"N1–Si(s)": [1.83]}, "own_bonds_Å": {"N1–H2": 1.02, "N1–H3": 1.02, "H4–Br5": 1.51}, "bader_charge_e": -0.73, "bader_charges_e": {"N1": -1.43, "H2": 0.38, "H3": 0.38, "H4": 0.23, "Br5": -0.29}, "work_function_eV": {"clean": 4.68, "with_it": 4.58}, "largest_move_of_a_slab_atom_Å": 0.18, "wavenumbers_cm-1": "195i 30 32 67 185 421 473 519 716 721 776 1491 1713 3361 3464", "structure_Å": "N1 0.00 0.00 1.18; H2 0.33 0.84 1.65; H3 -0.88 -0.33 1.57; H4 0.90 -1.26 2.05; Br5 1.70 -2.41 2.61; Si(s) 0.64 -0.51 -0.46"}}, "run_times": ["a search for a fragment's poses with the learned potential PET-MAD (76 atoms): 162 s on 16 vCPUs (AMD EPYC).", "a search for a step's saddles with the learned potential PET-MAD (77 atoms): 1,461 s on 16 vCPUs (Intel Xeon).", "rev-vdW-DF2 search for a saddle and its ends in our DFT code, with the learned potential PET-MAD choosing the steps, 2 runs (77 atoms): 498 to 1,072 s each on 16 vCPUs (AMD EPYC, Intel Xeon).", "rev-vdW-DF2 relaxation of a slab in our DFT code (72 atoms): 25 s on 16 vCPUs (AMD EPYC).", "rev-vdW-DF2 single point on a slab in our DFT code, with a search for lower electronic states, 3 runs (72 to 77 atoms): 15 to 176 s each on 16 vCPUs (AMD EPYC).", "r²SCAN+rVV10 single point on a slab in our DFT code, with a search for lower electronic states, 2 runs (72 to 77 atoms): 68 to 114 s each on 16 vCPUs (AMD EPYC).", "optB88-vdW single point on a slab in our DFT code, with a search for lower electronic states, 2 runs (72 to 77 atoms): 23 to 29 s each on 16 vCPUs (AMD EPYC).", "RPBE single point on a slab in our DFT code, with a search for lower electronic states, 2 runs (72 to 77 atoms): 25 to 31 s each on 16 vCPUs (AMD EPYC).", "searches for saddles and their ends with a learned potential, and not DFT (77 atoms): 29 s on one shared H100.", "rev-vdW-DF2 force constants of an adsorbate by finite differences in our DFT code (77 atoms): 313 s on 16 vCPUs (AMD EPYC)."]}